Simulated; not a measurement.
{"formula": "CuSeO3", "space_group": "P-1", "property": "orbital make-up of the electronic states", "method": {"name": "r²SCAN+U (U = 3 eV on Cu), with Löwdin's projections of the states", "program": "our DFT code", "known_error": "In our tests on eleven compounds of Cr to Ni, VASP's U, which acts on other orbitals than our DFT code's, gave the d states 1 to 9 points more of the valence edge, in one made the lowest empty state another band's, and moved the d states' centre up by up to 0.4 eV and the anion's p down by up to 0.6 in the five where those were compared, while another choice of orbitals often changes a share by 10 to 60% of itself."}, "notes": ["Our DFT code projects the states on free atoms' orbitals, made orthogonal by Löwdin's method, and our own script averages over energy, so counts and shares are approximate.", "A shell's centre is the mean energy of the middle 80% of its filled states, over all its element's atoms, and its marks are the means around their 10% and 90% points. Its count includes its share of the bonds, so a formally empty shell has one too.", "What a shell has below the lowest energy that is counted, as in the 2s bands of N, O and F, is left out, so its count can be short.", "Energies are from the valence-band top, and states are counted down to −12 eV. A shell may have gaps between its marks, so its centre is a mean and needn't be a level. Weight in a distant band can pull a mark far out, and the centre too.", "The U lowers the filled states of the shell that it acts on and raises the empty ones, so these figures depend on its size.", "The shares of the highest filled and the lowest empty state are means over any states that are degenerate with them. Those within 0.3 eV can differ, since a flatter band nearby can outweigh that state.", "The rest of the states lies in shells that aren't named, such as most elements' outer s, or in no orbital, as between the atoms. Most metals' empty p shells aren't projected on, so their neighbours' counts and shares take in part of that weight.", "These states are calculated without spin–orbit coupling, which would split Se 4p.", "The remaining notes are on the crystal's structure and ground state.", "In our tests on ten oxides and oxychlorides of divalent Cu, the gap in r²SCAN with a U missed measured ones by 0.4 eV on average, and was from 1.0 too narrow to 0.4 too wide.", "r²SCAN+U can choose the wrong magnetic order, or give one to a crystal that really has none."], "caution": "The crystal's structure or ground state is in some doubt; see the notes after the results.", "values": {"filled_shells": {"Cu 3d": {"electrons_per_atom": 9.2, "centre_eV": -3.48, "lower_mark_eV": -5.6, "upper_mark_eV": -1.5}, "Se 4p": {"electrons_per_atom": 2.1, "centre_eV": -5.06, "lower_mark_eV": -7.1, "upper_mark_eV": -1.6}, "O 2p": {"electrons_per_atom": 5.0, "centre_eV": -3.23, "lower_mark_eV": -7.0, "upper_mark_eV": -0.8}}, "shares_within_0.3_eV_of_the_valence_band_top_percent": {"O 2p": 70, "Cu 3d": 12, "Se 4p": 9, "the rest": 10}, "shares_within_0.3_eV_of_the_conduction_band_bottom_percent": {"Cu 3d": 66, "O 2p": 21, "Se 4p": 5, "the rest": 8}, "shares_of_the_highest_filled_state_percent": {"O 2p": 68, "Cu 3d": 12, "Se 4p": 10, "the rest": 10}, "shares_of_the_lowest_empty_state_percent": {"Cu 3d": 68, "O 2p": 18, "Se 4p": 5, "the rest": 9}}, "structure": {"cell": {"a": 4.727, "b": 8.826, "c": 10.677, "alpha": 65.92, "beta": 88.41, "gamma": 88.73}, "sites": [["Cu", "1a", 0, 0, 0], ["Cu", "1b", 0, 0, 0.5], ["Cu", "2i", 0.033, 0.6463, 0.3379], ["Cu", "2i", 0.4729, 0.9877, 0.2559], ["Se", "2i", 0.0238, 0.7569, 0.8331], ["Se", "2i", 0.421, 0.302, 0.8762], ["Se", "2i", 0.4532, 0.2715, 0.4756], ["O", "2i", 0.0639, 0.1923, 0.3318], ["O", "2i", 0.1221, 0.0708, 0.1457], ["O", "2i", 0.2046, 0.3996, 0.4933], ["O", "2i", 0.2265, 0.7039, 0.1585], ["O", "2i", 0.2847, 0.4381, 0.7263], ["O", "2i", 0.2982, 0.0795, 0.5744], ["O", "2i", 0.314, 0.7743, 0.3873], ["O", "2i", 0.3116, 0.1148, 0.8767], ["O", "2i", 0.3715, 0.7941, 0.8324]], "relaxed_in": "r²SCAN+U (U = 3 eV on Cu)", "starting_structure": "a measured one from the Crystallography Open Database"}, "ground_state": {"method": "r²SCAN+U", "program": "our DFT code", "energy_above_hull_meV_per_atom": 0, "magnetic_order": "antiferromagnetic"}, "notes_on_the_results": {"notes": ["The remaining notes are on the crystal's structure and ground state.", "The electrons with a U may settle in several states, and this is the lowest that a search found in this cell."]}, "run_times": {"this_property": ["Our DFT code, r²SCAN+U single point with density of states (60 atoms, 3×3×3 k-mesh, 294-point k-mesh for the density of states, spin-polarised): 11 min on 16 vCPUs (AMD EPYC)."]}}